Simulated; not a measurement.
{"formula": "TaMn2B4", "space_group": "Immm", "property": "surface energy and work function", "of": {"face": "(0 0 1)", "termination": "Mn, with B at 0.55 Å beneath it as cut"}, "method": {"name": "r²SCAN on a slab", "program": "dft", "known_error": "In our r²SCAN tests on four faces of Fe and Ni, work functions were 0.25 to 1.0 eV too low, and Fe's mean surface energy matched measurement; other magnets' are untested."}, "notes": ["The slab was started in the crystal's magnetic order, and no other was tried at the face.", "The surface stress is rough: in our test on one face of a metal, it went from 0.8 to 1.9 N/m with the mesh and the thickness.", "The moments are sizes, for each element's outermost atoms, however deep those lie. Each is within a sphere whose radius is about 0.4 of its atom's shortest bond, so a change in that bond at the face changes the value by that alone.", "The cut breaks 41.9 Mn–Mn (2.72 Å) and 21.0 Mn–B (2.16 Å) bonds per nm², for the two new faces together.", "The slab is bare and stoichiometric. A learned potential (PET-OMat) chose its cut and starting positions, from which r²SCAN relaxed it. A reconstruction may have been missed, and no other thickness was tried.", "The values leave out spin–orbit coupling.", "The remaining notes are on the crystal's structure and ground state.", "r²SCAN can give a metal moments that are too large, or that the real one lacks, and can choose the wrong order."], "values": {"surface_energy_J_per_m2": 2.19, "work_function_eV": 3.4, "tensile_surface_stress_averaged_over_directions_N_per_m": -0.7, "outer_atoms_move_out_from_slab_middle_A": {"Mn": 0.04}, "moment_within_spheres_of_topmost_atoms_μB": {"Mn": 3.37}, "their_moment_within_spheres_in_the_crystal_μB": {"Mn": 2.35}}, "structure": {"cell": {"a": 3.022, "b": 3.158, "c": 12.926}, "sites": [["Ta", "2a", 0, 0, 0], ["Mn", "4j", 0.5, 0, 0.1877], ["B", "4i", 0, 0, 0.4289], ["B", "4j", 0.5, 0, 0.3549]], "relaxed_in": "r²SCAN", "starting_structure": "a calculated one from the Materials Project", "slab": {"atoms": 14, "thickness_A": 12.9, "surface_cell": {"a": 3.02, "b": 3.16, "gamma": 90.0}}}, "ground_state": {"method": "r²SCAN", "program": "dft", "energy_above_hull_meV_per_atom": 0, "magnetic_order": "ferromagnetic"}, "run_times": {"this_property": ["The learned potential PET-OMat, first guess at the structure, which DFT may not use (7 atoms): 9 s on 4 vCPUs (Intel Xeon).", "The learned potential PET-OMat, screening and relaxations of candidate slabs, 3 runs (at most 96 atoms): from 20 s (1 face) to 2.0 min (13 faces) on 16 vCPUs (Intel Xeon), summing to 3.1 min.", "r²SCAN relaxation in a fixed cell (35 atoms, 54 k-points, spin-polarised, cell with vacuum, 6 steps): 5 s on one H100 GPU.", "r²SCAN relaxation in a fixed cell (14 atoms, 144 k-points, spin-polarised, cell with vacuum, 5 steps): 56 s on 4 vCPUs (Intel Xeon 6975P-C).", "r²SCAN relaxation in a fixed cell, 2 runs (spin-polarised, cell with vacuum): 1.7 min (56 atoms, 36 k-points, 5 steps) and 2.3 min (28 atoms, 72 k-points, 6 steps) on 16 vCPUs (AMD EPYC).", "r²SCAN single point (35 atoms, 104 k-points, spin-polarised, cell with vacuum): 5 s on one H100 GPU.", "r²SCAN single point, 3 runs (spin-polarised): from 48 s (14 atoms, 324 k-points, cell with vacuum) to 2.6 min (7 atoms, 3,564 k-points) on 4 vCPUs, summing to 6.0 min.", "r²SCAN single point, 4 runs (spin-polarised): from 34 s (7 atoms, 3,168 k-points) to 2.9 min (56 atoms, 90 k-points, cell with vacuum) on 16 vCPUs (AMD EPYC), summing to 6.2 min.", "Together these used 4.0 vCPU-hours and 10 s of an H100.", "These runs were for 4 cuts of its faces together."]}}